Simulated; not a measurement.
{"formula": "Ag2O(SO4)", "space_group": "C2/m", "property": "dielectric response", "method": {"name": "r²SCAN perturbation theory, at 0 K", "program": "dft", "known_error": "In our tests against measurements, in r²SCAN, electronic permittivities were typically 5% off (81 crystals)."}, "caution": "Some of these results are doubtful; see the notes after them.", "values": {"static_permittivity": null, "electronic_permittivity": null, "ionic_permittivity": null, "refractive_index": null, "principal_refractive_indices": null, "birefringence": null, "reflectance_below_the_gap": null, "electronic_polarisability_Å3_per_formula_unit": null, "static_permittivity_tensor": null, "electronic_permittivity_tensor": null, "born_charges_e": null, "infrared_active_frequencies_cm-1": null, "permittivity_that_each_adds": null, "other_optical_frequencies_cm-1": null, "highest_polar_longitudinal_frequency_cm-1": null}, "structure": {"cell": {"a": 10.129, "b": 6.877, "c": 7.872, "beta": 121.15}, "sites": [["Ag", "4e", 0.25, 0.25, 0], ["Ag", "4i", 0.0937, 0, 0.2502], ["S", "4i", 0.4276, 0, 0.702], ["O", "4i", 0.1428, 0, 0.9879], ["O", "4i", 0.3382, 0, 0.7987], ["O", "4i", 0.3315, 0, 0.4847], ["O", "8j", 0.0285, 0.3211, 0.7579]], "relaxed_in": "r²SCAN", "starting_structure": "a calculated one from the Open Quantum Materials Database"}, "ground_state": {"method": "r²SCAN", "program": "dft", "energy_above_hull_meV_per_atom": 89, "magnetic_order": "none"}, "notes_on_the_results": {"notes": ["The k-mesh may be coarse for the vibrations. It wasn't refined further, since a small error in their forces would change the static permittivity by under 4%.", "The numbers that follow are only as calculated, and are too unsure to count as results. In r²SCAN the gap is only 0.06 eV, under our limit of 0.1 eV, below which the response to a field may not be converged.", "Electronic permittivity ε∞, with the ions held: 21.37 along b, and from 8.81 to 67.88 in the plane of a and c, with a mean of 32.69. Well below the gap and above the vibrations, the mean gives a refractive index of 5.717, and the birefringence is 5.271. The least direct gap is only 0.07 eV in r²SCAN, whose gaps are usually too narrow, so the electronic permittivity and the figures that grow with it may be too large. In our tests r²SCAN's ε∞ was 7% above measurement in GaAs, but 29% in Cu₂O, whose band edge has d states.", "Born charges in e, as means over directions, with their range over an element's sites: Ag +1.29 to +2.06, S +4.81, O −2.01 to −0.96.", "Static permittivity, with the ions free and the cell held: 35.5 along b, and from 13.2 to 100 in the plane of a and c, with a mean of 49.6. Of the 17.0 that the ions add to the mean permittivity, 4.15 comes from the vibration at 251 cm⁻¹ (kinetic energy 65% O and 34% Ag), 3.90 from that at 62 cm⁻¹ (64% Ag, 26% O and 11% S) and 2.01 from that at 59 cm⁻¹ (52% O and 44% Ag). The polar vibrations' mean frequency, weighted by what each adds and taken over inverse squares, is 91 cm⁻¹.", "Optical vibrations at Γ, without the longitudinal shift, run from 59 to 1192 cm⁻¹, and number 45. The lowest optical vibration's kinetic energy is 52% O and 44% Ag, and the highest one's 57% O and 43% S. With the field that a long polar wave brings, the highest frequency in any direction is 1192 cm⁻¹.", "The remaining notes are on the crystal's structure and ground state.", "In r²SCAN, a gap as narrow as this crystal's is often half the real one, or less."]}, "run_times": {"this_property": ["r²SCAN DFPT Γ-point phonons, permittivity and Born charges with their ground state (16 atoms, 180 k-points, 486-point k-mesh for the density and further k-points of its own for the field's response): 13 min on 16 vCPUs (Intel Xeon)."]}}